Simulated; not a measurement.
{"material": "amorphous SiO₂/largely crystalline HfO₂ with an oxide layer of 75% Y and 25% P", "family": "dipole layers between amorphous silica and largely crystalline hafnia", "design": {"dopant": "P", "codopant": "Y", "share": 75}, "added_cations_1e14_per_cm2": {"P": 1.81, "Y": 5.44}, "method": "Learned potentials made this structure. NEP89 quenched the two films, and PET-MAD relaxed them, and then, with every mass set to 25 u, melted the middle of the stack at 5000 K, held it at 3200 K for 4.5 ps, cooled it to 1400 K in 9 ps and then to 100 K, and relaxed it. r²SCAN at 500 eV (PAW, Γ point, dipole correction) then relaxed it for up to 12 steps, towards 0.12 eV/Å. Atoms tagged 0 stayed where the potentials put them, and those tagged 2 moved as one body. The undoped stacks' and crystalline oxides' values were calculated beforehand in the DFT code, with the same PAW files. A threshold shift is the vacuum step of a blank, which is the same stack with a layer of HfO₂, less this stack's. In trials with P alone, no chain of bonds joined the silica to the hafnia in 3 of 16 cells. The shift of such a cell is that of two separate faces with the oxide between them, and not of a bonded gate stack.", "check_against_measurements": "This method missed its check: for six elements, differences between mean shifts were 0.32 V off, where 0.25 was allowed and predicting no change gives 0.44. That supports a large change's direction, and not its size. The other quantities are unchecked. No measured shift was compared for P. Measured with Y alone, in other stacks: −0.14 V for 0.1 nm of its oxide, and −0.22 V for 0.7 nm (Zheng et al., IEEE Transactions on Electron Devices, 2022).", "limits": "There is no silicon channel, gate metal or fixed charge, and the layer was put at the interface by hand. The potentials have no explicit long-range electrostatics. PET-MAD's energies favour large dipoles more than r²SCAN's do, so it probably exaggerates differences between layers. The slab's free faces can set its gap. The melt's height is fixed by an assumed volume for each oxide, which the added thickness mostly repeats.", "note": "This is one small glass. Its step scatters from glass to glass by 0.6 to 1.2 V, depending on the layer, so only the mean of many is a prediction. A state's shares are as the DFT code divides it among the atoms, and another division would give other shares.", "zero_of_the_shifts": "The blank only adds HfO₂ to HfO₂, which should shift nothing, yet its vacuum step lies 0.26 ± 0.05 V from that of the stack with no layer, for an unknown cause. So the zero of these shifts is unsure by about that much, and those from the blank were mostly more negative than the measured ones.", "threshold_shift_of_all_cells_V": {"mean": -0.339, "standard_error": 0.076, "cells": 128, "mean_from_the_stack_with_no_layer": -0.074}, "r2SCAN": {"vacuum_step_hafnia_less_silica_eV": -0.82, "slab_gap_eV": 4.412, "highest_filled_state_shares": {"Si": 0.0, "O": 0.95, "Hf": 0.05, "P": 0.0, "Y": 0.0}, "lowest_empty_state_shares": {"Si": 0.0, "O": 0.4, "Hf": 0.59, "P": 0.0, "Y": 0.01}, "threshold_shift_V": -0.584, "largest_force_left_eV_per_angstrom": 0.102, "dopants": {"P": {"effective_coordination_number": 3.95, "oxygen_bond_angstrom": 1.536, "share_of_its_oxygens_on_Si": 0.0, "share_of_its_oxygens_on_Hf": 0.62}, "Y": {"effective_coordination_number": 5.16, "oxygen_bond_angstrom": 2.259, "share_of_its_oxygens_on_Si": 0.28, "share_of_its_oxygens_on_Hf": 0.62}}, "Si_O_Si_bridges": 45, "oxygens_on_one_Si": 6, "O_O_bonds": 0}, "structure_from_the_learned_potentials": {"cell_angstrom": [10.5, 10.5, 29.0], "elements": "Si O Si O O Si Si O Si O O O O Si O Si O O O O Si O Si O O Si Si Si O O O O Si O O Si O O O Si O O O Si O Si O O O O O O O Si Si O O O O O O O Si Si Si O Si O O Si O O O Hf O O O Hf Hf O Hf O O O O O O O O O O Hf O O O Hf O O O Hf O O O O O Hf O O O Hf O Hf O Hf Hf O Hf O O O O O Hf Hf O Hf Hf O O O Hf O Hf Hf O O Hf O O O Hf O Hf Hf P Y O O Y Y O P O O O Y O O Y O O Y O O O O", "tags": "0000110001101111111110100001111010101101010011010100110011100000000011001221112122121221222111111121221122212212212212111222111122122112212221111111111111111111111111", "positions_angstrom": [[4.75, 7.036, 8.443], [2.42, 5.132, 5.697], [0.911, 1.338, 5.962], [9.968, 1.146, 5.193], [8.474, 2.313, 11.427], [7.345, 5.673, 9.081], [4.015, 5.354, 6.075], [6.361, 6.863, 8.653], [9.177, 10.267, 5.626], [10.267, 8.092, 9.701], [6.505, 0.671, 12.37], [8.077, 5.046, 7.796], [2.201, 4.906, 12.886], [3.118, 10.22, 9.624], [6.393, 4.781, 10.072], [9.501, 7.111, 10.763], [3.023, 5.145, 10.258], [5.739, 8.042, 12.082], [4.358, 0.493, 8.859], [2.182, 8.952, 9.027], [1.832, 4.724, 9.22], [4.184, 5.686, 7.684], [4.294, 8.156, 11.339], [8.884, 2.545, 7.908], [4.571, 6.675, 5.287], [6.017, 2.934, 6.05], [1.333, 4.062, 6.291], [6.887, 1.84, 11.382], [3.182, 7.232, 12.099], [7.1, 5.772, 12.474], [3.772, 9.645, 11.033], [9.097, 10.41, 7.266], [1.813, 2.164, 10.918], [2.568, 8.235, 5.306], [2.049, 0.915, 9.94], [8.727, 3.839, 6.934], [9.271, 0.025, 12.45], [6.649, 1.434, 9.799], [7.56, 3.459, 5.845], [7.18, 7.423, 12.59], [10.188, 4.301, 6.297], [6.16, 3.163, 12.002], [1.618, 2.688, 5.456], [0.97, 7.788, 8.659], [1.247, 6.186, 8.794], [9.598, 1.105, 11.349], [4.386, 8.223, 7.383], [10.49, 6.185, 11.606], [6.209, 0.022, 7.302], [9.719, 0.768, 9.733], [0.701, 8.116, 7.124], [10.209, 9.089, 5.106], [1.137, 3.58, 10.224], [3.169, 5.631, 11.813], [6.171, 10.5, 5.672], [0.667, 1.459, 7.562], [8.625, 6.062, 9.921], [4.641, 5.079, 12.269], [4.301, 7.407, 9.904], [5.818, 1.536, 5.21], [7.659, 10.104, 5.096], [1.819, 3.884, 7.812], [4.148, 8.184, 5.76], [5.887, 1.155, 8.411], [1.2, 8.951, 5.82], [4.926, 4.071, 5.657], [9.696, 1.158, 8.152], [5.078, 9.391, 5.17], [7.571, 8.036, 14.053], [6.12, 4.73, 11.672], [1.77, 10.483, 5.832], [5.759, 2.565, 7.62], [3.784, 9.958, 19.677], [4.21, 2.412, 23.48], [0.209, 9.416, 21.892], [4.582, 7.78, 18.316], [10.381, 4.459, 16.556], [5.591, 9.214, 19.655], [6.875, 7.662, 22.377], [9.15, 0.77, 19.806], [4.212, 5.911, 23.479], [3.066, 0.663, 23.902], [6.42, 9.705, 17.863], [5.508, 7.661, 23.849], [3.849, 0.255, 16.957], [0.211, 5.914, 21.891], [5.46, 9.415, 21.893], [9.483, 4.437, 19.698], [0.256, 4.162, 23.846], [7.985, 2.412, 22.088], [7.988, 5.913, 22.086], [5.593, 1.184, 16.18], [6.322, 2.146, 17.939], [9.404, 7.109, 19.304], [7.053, 5.954, 17.932], [7.855, 5.832, 19.722], [4.579, 4.558, 19.017], [1.253, 0.793, 20.12], [8.316, 4.163, 23.899], [2.733, 4.027, 18.386], [5.457, 2.414, 21.893], [3.068, 7.664, 23.901], [1.738, 2.764, 14.992], [1.317, 7.697, 20.304], [0.206, 2.412, 21.889], [9.461, 2.412, 23.476], [3.065, 4.163, 23.904], [6.826, 7.629, 20.255], [5.507, 4.162, 23.849], [9.464, 9.412, 23.48], [6.473, 0.69, 20.095], [9.46, 5.912, 23.476], [0.259, 0.664, 23.848], [0.504, 5.938, 19.77], [1.624, 4.163, 22.376], [2.738, 9.414, 22.089], [5.046, 6.009, 17.6], [5.46, 5.912, 21.892], [9.37, 2.16, 17.77], [3.675, 2.238, 19.093], [1.561, 4.07, 20.136], [8.318, 0.665, 23.904], [4.212, 9.413, 23.478], [6.874, 0.663, 22.378], [9.484, 3.376, 14.561], [0.233, 2.329, 16.12], [7.88, 0.775, 18.153], [1.616, 5.781, 18.141], [2.735, 2.414, 22.091], [2.738, 5.912, 22.089], [5.552, 2.652, 19.732], [5.508, 0.664, 23.851], [1.624, 0.662, 22.374], [4.516, 8.825, 16.376], [5.695, 7.156, 16.018], [7.986, 9.413, 22.095], [1.626, 7.663, 22.375], [1.39, 2.418, 17.888], [8.317, 7.66, 23.903], [0.258, 7.664, 23.847], [6.874, 4.163, 22.375], [6.86, 4.1, 20.272], [10.366, 2.417, 19.606], [2.661, 0.56, 18.617], [10.494, 9.51, 16.763], [7.631, 10.331, 13.906], [0.007, 5.642, 14.406], [5.077, 2.568, 15.022], [1.658, 6.355, 15.999], [10.299, 9.265, 19.785], [3.046, 2.431, 11.858], [9.575, 4.764, 15.276], [0.466, 1.914, 11.844], [5.544, 9.955, 15.07], [10.449, 8.133, 16.098], [3.494, 3.189, 13.79], [8.379, 7.926, 11.618], [9.149, 9.552, 17.588], [7.796, 7.421, 16.237], [7.612, 0.854, 15.976], [1.102, 9.642, 17.852], [0.124, 4.316, 12.508], [8.255, 5.443, 15.511], [3.485, 5.011, 16.642], [2.928, 7.977, 15.745], [0.093, 0.23, 15.837]]}, "structure_after_r2SCAN": {"cell_angstrom": [10.5, 10.5, 29.0], "elements": "Si O Si O O Si Si O Si O O O O Si O Si O O O O Si O Si O O Si Si Si O O O O Si O O Si O O O Si O O O Si O Si O O O O O O O Si Si O O O O O O O Si Si Si O Si O O Si O O O Hf O O O Hf Hf O Hf O O O O O O O O O O Hf O O O Hf O O O Hf O O O O O Hf O O O Hf O Hf O Hf Hf O Hf O O O O O Hf Hf O Hf Hf O O O Hf O Hf Hf O O Hf O O O Hf O Hf Hf P Y O O Y Y O P O O O Y O O Y O O Y O O O O", "tags": "0000110001101111111110100001111010101101010011010100110011100000000011001221112122121221222111111121221122212212212212111222111122122112212221111111111111111111111111", "positions_angstrom": [[4.75, 7.036, 8.443], [2.42, 5.132, 5.697], [0.911, 1.338, 5.962], [9.968, 1.146, 5.193], [8.537, 2.228, 11.401], [7.299, 5.634, 9.071], [4.015, 5.354, 6.075], [6.361, 6.863, 8.653], [9.177, 10.267, 5.626], [10.242, 8.044, 9.693], [6.598, 0.493, 12.218], [8.077, 5.046, 7.796], [2.07, 4.952, 12.973], [3.155, 10.174, 9.633], [6.288, 4.715, 9.975], [9.508, 7.03, 10.745], [2.89, 5.136, 10.315], [5.79, 7.86, 11.977], [4.388, 0.478, 8.889], [2.187, 8.924, 9.039], [1.769, 4.724, 9.216], [4.184, 5.686, 7.684], [4.309, 8.073, 11.331], [8.884, 2.545, 7.908], [4.571, 6.675, 5.287], [6.017, 2.934, 6.05], [1.333, 4.062, 6.291], [6.946, 1.734, 11.322], [3.202, 7.186, 12.127], [7.08, 5.529, 12.357], [3.816, 9.578, 11.03], [9.097, 10.41, 7.266], [1.818, 2.146, 10.834], [2.568, 8.235, 5.306], [2.084, 0.867, 9.917], [8.727, 3.839, 6.934], [9.396, -0.145, 12.311], [6.752, 1.389, 9.727], [7.56, 3.459, 5.845], [7.163, 7.143, 12.544], [10.188, 4.301, 6.297], [6.142, 3.016, 11.877], [1.618, 2.688, 5.456], [0.97, 7.788, 8.659], [1.229, 6.181, 8.739], [9.652, 1.007, 11.289], [4.386, 8.223, 7.383], [10.537, 6.066, 11.488], [6.209, 0.022, 7.302], [9.746, 0.705, 9.69], [0.701, 8.116, 7.124], [10.209, 9.089, 5.106], [1.05, 3.519, 10.137], [3.091, 5.585, 11.87], [6.171, 10.5, 5.672], [0.667, 1.459, 7.562], [8.556, 5.998, 9.958], [4.568, 4.96, 12.22], [4.24, 7.34, 9.891], [5.818, 1.536, 5.21], [7.659, 10.104, 5.096], [1.819, 3.884, 7.812], [4.148, 8.184, 5.76], [5.887, 1.155, 8.411], [1.2, 8.951, 5.82], [4.926, 4.071, 5.657], [9.696, 1.158, 8.152], [5.078, 9.391, 5.17], [7.526, 7.664, 14.025], [6.012, 4.57, 11.573], [1.77, 10.483, 5.832], [5.759, 2.565, 7.62], [3.52, 9.39, 19.114], [3.882, 1.768, 22.872], [-0.119, 8.772, 21.284], [4.283, 7.228, 17.756], [10.007, 3.909, 16.246], [5.302, 8.578, 19.088], [6.547, 7.018, 21.77], [8.884, 0.123, 19.278], [3.884, 5.266, 22.871], [2.738, 0.018, 23.294], [6.324, 8.93, 17.319], [5.18, 7.016, 23.242], [3.716, -0.278, 16.442], [-0.117, 5.27, 21.284], [5.132, 8.77, 21.286], [9.182, 3.804, 19.186], [-0.072, 3.518, 23.239], [7.657, 1.768, 21.481], [7.66, 5.268, 21.479], [5.401, 0.671, 15.587], [6.032, 1.495, 17.417], [9.086, 6.438, 18.493], [6.636, 5.337, 17.49], [7.564, 5.174, 19.185], [4.25, 3.936, 18.348], [0.982, 0.138, 19.542], [7.988, 3.518, 23.292], [2.413, 3.42, 17.731], [5.129, 1.769, 21.285], [2.74, 7.019, 23.293], [1.394, 2.454, 14.635], [0.977, 7.045, 19.69], [-0.122, 1.767, 21.281], [9.133, 1.767, 22.868], [2.737, 3.519, 23.297], [6.56, 7.007, 19.676], [5.179, 3.517, 23.241], [9.136, 8.767, 22.872], [6.183, 0.041, 19.507], [9.132, 5.267, 22.869], [-0.069, 0.019, 23.241], [0.198, 5.308, 19.097], [1.296, 3.518, 21.768], [2.41, 8.769, 21.482], [4.713, 5.462, 17.001], [5.132, 5.268, 21.284], [9.064, 1.578, 17.292], [3.336, 1.67, 18.54], [1.248, 3.455, 19.495], [7.99, 0.02, 23.296], [3.884, 8.768, 22.871], [6.546, 0.018, 21.77], [9.107, 2.948, 14.208], [-0.151, 1.821, 15.622], [7.6, 0.157, 17.67], [1.439, 5.23, 17.533], [2.407, 1.769, 21.483], [2.41, 5.267, 21.482], [5.207, 2.045, 19.144], [5.18, 0.02, 23.243], [1.296, 0.017, 21.767], [4.348, 8.297, 15.768], [5.479, 6.617, 15.515], [7.658, 8.768, 21.488], [1.298, 7.018, 21.768], [1.076, 1.791, 17.335], [7.989, 7.015, 23.296], [-0.07, 7.019, 23.24], [6.546, 3.518, 21.768], [6.523, 3.47, 19.675], [10.106, 1.802, 19.064], [2.417, -0.026, 18.033], [10.287, 8.984, 16.16], [7.715, 9.881, 13.59], [-0.406, 5.21, 14.142], [4.936, 2.193, 14.624], [1.435, 5.896, 15.34], [10.074, 8.678, 19.167], [3.012, 2.562, 11.751], [9.182, 4.29, 15.009], [0.502, 1.824, 11.772], [5.356, 9.468, 14.498], [10.302, 7.62, 15.509], [3.277, 3.121, 13.826], [8.405, 7.791, 11.688], [8.951, 8.978, 17.003], [7.57, 7.007, 16.167], [7.433, 0.355, 15.533], [0.894, 9.137, 17.237], [-0.049, 4.114, 12.287], [7.9, 4.992, 15.275], [3.22, 4.406, 15.916], [2.735, 7.488, 15.175], [-0.205, -0.288, 15.246]]}, "run_times": ["melt and quench of 2 cells with the learned potential PET-MAD, 64 runs (166 atoms): 2,109 to 5,119 s each on 4 vCPUs (AMD EPYC, Intel Xeon).", "r²SCAN relaxation, 128 runs (166 atoms): 110 to 1,414 s each on 16 vCPUs (AMD EPYC, Intel Xeon).", "HSE06 single point, 4 runs (166 atoms): 738 to 1,141 s each on 16 vCPUs (Intel Xeon)."]}